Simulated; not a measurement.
{"formula": "La8Zn", "space_group": "I4/mmm", "property": "electric field gradients and quadrupole couplings", "method": {"name": "r²SCAN", "program": "dft", "known_error": "In our tests on 74 crystals, 83 quadrupole couplings of various elements lay typically 10% from the measured ones, and within 25% four times in five, though small ones can be far off."}, "notes": ["The gradients are for atoms at rest. Vzz is the tensor's principal value of largest size. A coupling is the size of eQVzz/h, for the isotope's tabulated quadrupole moment Q (Stone, IAEA, INDC(NDS)-0833, 2021). A site's number counts its element's sites in the structure's order."], "caution": "Some of these results are doubtful; see the notes after them.", "values": {"sites": {"La1": {"Vzz_1e21_V_per_m2": -5.97, "asymmetry": 0.31, "Vzz_axis": "at right angles to c", "isotope": "139La", "quadrupole_coupling_size_MHz": 29.8, "highest_NQR_line_MHz": 6.31}, "La2": {"Vzz_1e21_V_per_m2": -7.76, "asymmetry": 0.33, "Vzz_axis": "at right angles to c (towards a neighbouring Zn)", "isotope": "139La", "quadrupole_coupling_size_MHz": 38.7, "highest_NQR_line_MHz": 8.19}, "Zn": {"Vzz_1e21_V_per_m2": 1.27, "asymmetry": 0.0, "isotope": "67Zn", "quadrupole_coupling_size_MHz": 3.75, "highest_NQR_line_MHz": 1.12}}}, "structure": {"cell": {"a": 10.954, "c": 5.067}, "sites": [["La", "8h", 0.3312, 0.3312, 0], ["La", "8i", 0.3088, 0, 0], ["Zn", "2a", 0, 0, 0]], "relaxed_in": "r²SCAN", "starting_structure": "a calculated one from the Alexandria database"}, "ground_state": {"method": "r²SCAN", "program": "dft", "energy_above_hull_meV_per_atom": 82, "magnetic_order": "none"}, "notes_on_the_results": {"notes": ["At Zn, a coarser mesh of k-points may change the gradient by up to a quarter, or by 0.04 × 10²¹ V/m² where it is small."]}, "run_times": {"this_property": ["r²SCAN single point with electric field gradients (9 atoms, 1,280 k-points): 26 s on 16 vCPUs (Intel Xeon).", "r²SCAN single point with electric field gradients (9 atoms, 648 k-points): 42 s on 4 vCPUs (Intel Xeon).", "Together these used 9.7 vCPU-minutes."]}}